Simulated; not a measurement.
{"series": "on α-cristobalite SiO₂(101) with 4.9 single silanols per nm²: first M(NMe₂)₄ binds at O–H and loses NMe₂ as HNMe₂; and in this step H₂O₂ replaces the grafted group's NMe₂ with OOH, releasing HNMe₂", "what_changes": "the central atom M", "about": "These values are gathered from the members' own records, and the series may have further members that aren't given here. A pair of members is compared in the methods that have both. The methods disagree on it if two put it in opposite orders, each by more than any stated margin, and it's otherwise too close to tell if one is within that margin. Signs are counted likewise. A percentage is null where the mean size is within the margin. Agreement between methods doesn't show that they're right.", "quantities": [{"quantity": "the adsorption energy, in eV", "methods_and_checks": [{"for": ["Sn"], "about": "Plane-wave PAW DFT on slabs in VASP 6.6.1, with no zero-point terms. A learned potential proposed the structures, r²SCAN+rVV10 converged them, and any other method is a single point on those. This sort of step missed our check against measurements. Against 4 measured apparent activation energies, of silanes with silica's OH and of water with Al–CH₃, with zero-point terms added, r²SCAN+rVV10 was off by 0.27 eV on average (31% of their mean size), and too low in 2. On the same structures the error was 0.26 eV (30%) in HSE06-D3(BJ), 0.28 eV (33%) in rev-vdW-DF2, 0.48 eV (56%) in RPBE. Of 5 differences over 0.3 eV between those cases, r²SCAN+rVV10 had the right sign in 3, and was off by 0.45 eV (55%) on average. One reference was measured in supercritical CO₂, and one is our slope through two measured rates. No barrier of a metal precursor, or on a nitride, was checked. As a rough test of energies, one molecule's ligand exchanges in r²SCAN+rVV10 released this share of a whole cycle's measured heat, which includes the film's condensation: 72% for Al₂O₃. These checks, and any counts of repeated searches, are from calculations in our DFT code, another code. On our DFT code's structures for 81 cases, VASP's barriers and energies differed from that code's by a mean 0.016 eV in r²SCAN+rVV10 (1.4% of their mean size), by 0.009 eV or less in HSE06-D3(BJ) and RPBE (under 1%), and by 0.031 eV in rev-vdW-DF2 (3%). In the 38 quickest of 64 cases that were repeated whole, r²SCAN+rVV10's values differed by a median 0.013 eV (1%). But three of those searches ended with another path or site, and had values up to fourfold, or 1.5 eV, apart. RPBE has no dispersion term, so can put a state that dispersion binds, as it does a large adsorbed molecule, far too high. The methods' agreement is therefore also counted without it. A value “on a cluster” is a hybrid's on the slab, corrected to the named method on a cluster that is cut from it, and so isn't independent of that hybrid's."}, {"for": ["Zr"], "about": "Plane-wave PAW DFT on slabs in VASP 6.6.1, with no zero-point terms. A learned potential proposed the structures, r²SCAN+rVV10 converged them, and any other method is a single point on those. This sort of step missed our check against measurements. Against 4 measured apparent activation energies, of silanes with silica's OH and of water with Al–CH₃, with zero-point terms added, r²SCAN+rVV10 was off by 0.27 eV on average (31% of their mean size), and too low in 2. On the same structures the error was 0.26 eV (30%) in HSE06-D3(BJ), 0.28 eV (33%) in rev-vdW-DF2, 0.48 eV (56%) in RPBE. Of 5 differences over 0.3 eV between those cases, r²SCAN+rVV10 had the right sign in 3, and was off by 0.45 eV (55%) on average. One reference was measured in supercritical CO₂, and one is our slope through two measured rates. No barrier of a metal precursor, or on a nitride, was checked. As a rough test of energies, one molecule's ligand exchanges in r²SCAN+rVV10 released this share of a whole cycle's measured heat, which includes the film's condensation: 72% for Al₂O₃. These checks, and any counts of repeated searches, are from calculations in our DFT code, another code. On our DFT code's structures for 81 cases, VASP's barriers and energies differed from that code's by a mean 0.016 eV in r²SCAN+rVV10 (1.4% of their mean size), by 0.009 eV or less in HSE06-D3(BJ) and RPBE (under 1%), and by 0.031 eV in rev-vdW-DF2 (3%). In the 38 quickest of 64 cases that were repeated whole, r²SCAN+rVV10's values differed by a median 0.013 eV (1%). But three of those searches ended with another path or site, and had values up to fourfold, or 1.5 eV, apart. RPBE has no dispersion term, so can put a state that dispersion binds, as it does a large adsorbed molecule, far too high. The methods' agreement is therefore also counted without it."}], "members": [{"member": "Sn", "r²SCAN+rVV10": -0.98, "HSE06-D3(BJ)": -0.87, "rev-vdW-DF2": -0.9, "RPBE": -0.34, "ωB97M-V on a cluster": -0.83}, {"member": "Zr", "note": "Its own record lists a doubt. It counts from a metastable form of the surface, which other members may not. Its path starts with one bond already parted, for which no saddle was located.", "r²SCAN+rVV10": -0.74, "HSE06-D3(BJ)": -0.53, "rev-vdW-DF2": -0.62, "RPBE": 0.07}], "agreement": {"margin": 0.03, "all methods but RPBE and ωB97M-V on a cluster": {"on_each_member's_sign": {"agree": 2, "disagree": 0}, "on_each_pair's_order": {"agree": 1, "disagree": 0}}, "all methods": {"on_each_member's_sign": {"agree": 1, "disagree": 1}, "on_each_pair's_order": {"agree": 1, "disagree": 0}}, "HSE06-D3(BJ) against r²SCAN+rVV10": {"on_each_member's_sign": {"agree": 2, "disagree": 0}, "on_each_pair's_order": {"agree": 1, "disagree": 0}, "mean_difference": 0.16, "mean_absolute_difference_as_percent_of_the_mean_size": 18.6, "mean_absolute_difference_in_changes_between_members_as_percent_of_their_mean_size": 41.7}, "rev-vdW-DF2 against r²SCAN+rVV10": {"on_each_member's_sign": {"agree": 2, "disagree": 0}, "on_each_pair's_order": {"agree": 1, "disagree": 0}, "mean_difference": 0.1, "mean_absolute_difference_as_percent_of_the_mean_size": 11.6, "mean_absolute_difference_in_changes_between_members_as_percent_of_their_mean_size": 16.7}, "RPBE against r²SCAN+rVV10": {"on_each_member's_sign": {"agree": 1, "disagree": 1}, "on_each_pair's_order": {"agree": 1, "disagree": 0}, "mean_difference": 0.725, "mean_absolute_difference_as_percent_of_the_mean_size": 84.3, "mean_absolute_difference_in_changes_between_members_as_percent_of_their_mean_size": 70.8}}}, {"quantity": "the reaction energy, in eV", "methods_and_checks": [{"for": ["Sn"], "about": "Plane-wave PAW DFT on slabs in VASP 6.6.1, with no zero-point terms. A learned potential proposed the structures, r²SCAN+rVV10 converged them, and any other method is a single point on those. This sort of step missed our check against measurements. Against 4 measured apparent activation energies, of silanes with silica's OH and of water with Al–CH₃, with zero-point terms added, r²SCAN+rVV10 was off by 0.27 eV on average (31% of their mean size), and too low in 2. On the same structures the error was 0.26 eV (30%) in HSE06-D3(BJ), 0.28 eV (33%) in rev-vdW-DF2, 0.48 eV (56%) in RPBE. Of 5 differences over 0.3 eV between those cases, r²SCAN+rVV10 had the right sign in 3, and was off by 0.45 eV (55%) on average. One reference was measured in supercritical CO₂, and one is our slope through two measured rates. No barrier of a metal precursor, or on a nitride, was checked. As a rough test of energies, one molecule's ligand exchanges in r²SCAN+rVV10 released this share of a whole cycle's measured heat, which includes the film's condensation: 72% for Al₂O₃. These checks, and any counts of repeated searches, are from calculations in our DFT code, another code. On our DFT code's structures for 81 cases, VASP's barriers and energies differed from that code's by a mean 0.016 eV in r²SCAN+rVV10 (1.4% of their mean size), by 0.009 eV or less in HSE06-D3(BJ) and RPBE (under 1%), and by 0.031 eV in rev-vdW-DF2 (3%). In the 38 quickest of 64 cases that were repeated whole, r²SCAN+rVV10's values differed by a median 0.013 eV (1%). But three of those searches ended with another path or site, and had values up to fourfold, or 1.5 eV, apart. RPBE has no dispersion term, so can put a state that dispersion binds, as it does a large adsorbed molecule, far too high. The methods' agreement is therefore also counted without it. A value “on a cluster” is a hybrid's on the slab, corrected to the named method on a cluster that is cut from it, and so isn't independent of that hybrid's."}, {"for": ["Zr"], "about": "Plane-wave PAW DFT on slabs in VASP 6.6.1, with no zero-point terms. A learned potential proposed the structures, r²SCAN+rVV10 converged them, and any other method is a single point on those. This sort of step missed our check against measurements. Against 4 measured apparent activation energies, of silanes with silica's OH and of water with Al–CH₃, with zero-point terms added, r²SCAN+rVV10 was off by 0.27 eV on average (31% of their mean size), and too low in 2. On the same structures the error was 0.26 eV (30%) in HSE06-D3(BJ), 0.28 eV (33%) in rev-vdW-DF2, 0.48 eV (56%) in RPBE. Of 5 differences over 0.3 eV between those cases, r²SCAN+rVV10 had the right sign in 3, and was off by 0.45 eV (55%) on average. One reference was measured in supercritical CO₂, and one is our slope through two measured rates. No barrier of a metal precursor, or on a nitride, was checked. As a rough test of energies, one molecule's ligand exchanges in r²SCAN+rVV10 released this share of a whole cycle's measured heat, which includes the film's condensation: 72% for Al₂O₃. These checks, and any counts of repeated searches, are from calculations in our DFT code, another code. On our DFT code's structures for 81 cases, VASP's barriers and energies differed from that code's by a mean 0.016 eV in r²SCAN+rVV10 (1.4% of their mean size), by 0.009 eV or less in HSE06-D3(BJ) and RPBE (under 1%), and by 0.031 eV in rev-vdW-DF2 (3%). In the 38 quickest of 64 cases that were repeated whole, r²SCAN+rVV10's values differed by a median 0.013 eV (1%). But three of those searches ended with another path or site, and had values up to fourfold, or 1.5 eV, apart. RPBE has no dispersion term, so can put a state that dispersion binds, as it does a large adsorbed molecule, far too high. The methods' agreement is therefore also counted without it."}], "members": [{"member": "Sn", "r²SCAN+rVV10": -0.45, "HSE06-D3(BJ)": -0.32, "rev-vdW-DF2": -0.4, "RPBE": -0.66}, {"member": "Zr", "note": "Its own record lists a doubt. It counts from a metastable form of the surface, which other members may not.", "r²SCAN+rVV10": -1.14, "HSE06-D3(BJ)": -0.99, "rev-vdW-DF2": -1.06, "RPBE": -1.16}], "agreement": {"margin": 0.03, "all methods but RPBE": {"on_each_member's_sign": {"agree": 2, "disagree": 0}, "on_each_pair's_order": {"agree": 1, "disagree": 0}}, "all methods": {"on_each_member's_sign": {"agree": 2, "disagree": 0}, "on_each_pair's_order": {"agree": 1, "disagree": 0}}, "HSE06-D3(BJ) against r²SCAN+rVV10": {"on_each_member's_sign": {"agree": 2, "disagree": 0}, "on_each_pair's_order": {"agree": 1, "disagree": 0}, "mean_difference": 0.14, "mean_absolute_difference_as_percent_of_the_mean_size": 17.6, "mean_absolute_difference_in_changes_between_members_as_percent_of_their_mean_size": 2.9}, "rev-vdW-DF2 against r²SCAN+rVV10": {"on_each_member's_sign": {"agree": 2, "disagree": 0}, "on_each_pair's_order": {"agree": 1, "disagree": 0}, "mean_difference": 0.065, "mean_absolute_difference_as_percent_of_the_mean_size": 8.2, "mean_absolute_difference_in_changes_between_members_as_percent_of_their_mean_size": 4.3}, "RPBE against r²SCAN+rVV10": {"on_each_member's_sign": {"agree": 2, "disagree": 0}, "on_each_pair's_order": {"agree": 1, "disagree": 0}, "mean_difference": -0.115, "mean_absolute_difference_as_percent_of_the_mean_size": 14.5, "mean_absolute_difference_in_changes_between_members_as_percent_of_their_mean_size": 27.5}}}]}